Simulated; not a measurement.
{"formula": "Mn3CrTe4", "space_group": "P-3m1", "property": "orbital make-up of the electronic states", "method": {"name": "r²SCAN, with Löwdin's projections of the states", "program": "our DFT code", "known_error": "In our tests on 61 crystals, our DFT code and VASP agreed within 0.05 eV on a centre and 1 point on a share nine times in ten, but another choice of orbitals often changes a share by 10 to 60% of itself, and typically moves a centre by 0.1 eV, or by 0.3 for an early metal's d and 0.7 for a metal's p."}, "notes": ["Our DFT code projects the states on free atoms' orbitals, made orthogonal by Löwdin's method, and our own script averages over energy, so counts and shares are approximate.", "A shell's centre is the mean energy of the middle 80% of its filled states, over all its element's atoms, and its marks are the means around their 10% and 90% points. Its count includes its share of the bonds, so a formally empty shell has one too.", "Energies are from the Fermi level, and states are counted down to −12 eV, or −17 for Cr 3d, Te 5s and Te 5p. A shell may have gaps between its marks, so its centre is a mean and needn't be a level. Weight in a distant band can pull a mark far out, and the centre too.", "Densities of states are of both spins, and are converged to about 5%, except beside narrow peaks and in dips. Those at the Fermi level are averaged over about 0.1 eV, so beside a steep edge they take in its tail.", "The rest of the states lies in shells that aren't named, such as most elements' outer s, or in no orbital, as between the atoms. Most metals' empty p shells aren't projected on, so their neighbours' counts and shares take in part of that weight.", "These states are calculated without spin–orbit coupling, which would split Te 5p.", "The remaining notes are on the crystal's structure and ground state.", "r²SCAN can give a metal moments that are too large, or that the real one lacks, and can choose the wrong order.", "r²SCAN's large moments on Mn made several metals' volumes over 5% too large in our tests.", "r²SCAN puts the magnetic metals Cr, Fe and Co too low in energy beside many of their compounds, so this crystal's energy above the hull may be too high."], "values": {"filled_shells": {"Mn 3d": {"electrons_per_atom": 5.4, "centre_eV": -3.76, "lower_mark_eV": -4.8, "upper_mark_eV": -1.8}, "Cr 3d": {"electrons_per_atom": 4.9, "centre_eV": -2.17, "lower_mark_eV": -4.1, "upper_mark_eV": -0.7}, "Te 5s": {"electrons_per_atom": 1.8, "centre_eV": -11.85, "lower_mark_eV": -12.5, "upper_mark_eV": -9.5}, "Te 5p": {"electrons_per_atom": 4.9, "centre_eV": -3.48, "lower_mark_eV": -5.6, "upper_mark_eV": -1.2}}, "states_at_the_fermi_level_per_eV_per_atom": 0.51, "mean_states_per_eV_per_atom_in_ranges_from_the_fermi_level": {"−1.5 to 0 eV": 0.47, "−0.3 to 0 eV": 0.36, "0 to 0.3 eV": 0.4, "0 to 1.5 eV": 0.42}, "shares_at_the_fermi_level_percent": {"Cr 3d": 45, "Te 5p": 26, "Mn 3d": 18, "Te 5s": 3, "the rest": 7}, "states_at_the_fermi_level_per_eV_per_atom_of_its_element": {"Mn 3d": 0.24, "Cr 3d": 1.85, "Te 5s": 0.035, "Te 5p": 0.27}}, "structure": {"cell": {"a": 4.117, "c": 13.09}, "sites": [["Mn", "1a", 0, 0, 0], ["Mn", "2c", 0, 0, 0.2528], ["Cr", "1b", 0, 0, 0.5], ["Te", "2d", "1/3", "2/3", 0.1263], ["Te", "2d", "1/3", "2/3", 0.6207]], "relaxed_in": "r²SCAN", "starting_structure": "a calculated one from the Materials Project"}, "ground_state": {"method": "r²SCAN", "program": "our DFT code", "energy_above_hull_meV_per_atom": 77, "magnetic_order": "ferrimagnetic"}, "notes_on_the_results": {"notes": ["Within 1.5 eV of the Fermi level the density of states, per eV and atom and averaged over about 0.1 eV, is highest (1.12) at −1.45 eV. It stays above half of that from −2.18 to −1.07 eV, which reaches beyond those 1.5 eV. Within 1.5 eV of the Fermi level it is lowest (0.012) at +0.50 eV."]}, "run_times": {"this_property": ["Our DFT code, r²SCAN single point with density of states (8 atoms, 300 k-points, 1,620-point k-mesh for the density of states, spin-polarised): 52 s on 16 vCPUs (Intel Xeon)."]}}